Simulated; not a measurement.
{"formula": "Ba6PdSe5", "space_group": "C2/m", "property": "infrared spectrum", "method": {"name": "r²SCAN+rVV10, from the harmonic vibrations at Γ and the Born charges, with the response to a field in r²SCAN", "program": "dft", "known_error": "In our tests of r²SCAN on 200 measured infrared and Raman lines of 41 crystals, half of the frequencies were within 1.6% and nine in ten within 7%, soft ones worst, but no intensity was compared with a measurement."}, "notes": ["By symmetry, the optical modes are 7Ag + 8Bg, seen in Raman spectra alone; and 7Au + 11Bu, seen in infrared spectra alone.", "Only a few kinds of bond are examined in naming a mode's motion, so it may also stretch others.", "The lines are at their harmonic, transverse frequencies. Stability away from Γ wasn't calculated. Intensities are areas, averaged over directions and for a mole of the formula as it's written. A relative one has the largest as 100, and is null where symmetry forbids the line. Brackets give the direction of the field that is absorbed. Only the main shares of the kinetic energy are given.", "The remaining notes are on the crystal's structure and ground state.", "The gap in r²SCAN+rVV10 is typically 20 to 30% too narrow, by our tests."], "caution": "Some of these results are doubtful; see the notes after them.", "values": {"infrared_active_lines": 18, "strongest_line_cm-1": 112, "its_intensity_km_per_mol": 428, "total_intensity_km_per_mol": 2173, "highest_polar_longitudinal_frequency_cm-1": 168, "lines": [{"frequency_cm-1": 64, "symmetry": "Bu (⊥ b)", "relative_intensity": 0, "raman_active": false, "kinetic_energy": "Pd 63%, Ba 31%"}, {"frequency_cm-1": 66, "symmetry": "Bu (⊥ b)", "relative_intensity": 1, "raman_active": false, "kinetic_energy": "Pd 70%, Ba 21%"}, {"frequency_cm-1": 66, "symmetry": "Bg", "relative_intensity": null, "raman_active": true, "kinetic_energy": "Ba 90%"}, {"frequency_cm-1": 66, "symmetry": "Au (∥ b)", "relative_intensity": 1, "raman_active": false, "kinetic_energy": "Pd 70%, Ba 23%"}, {"frequency_cm-1": 68, "symmetry": "Ag", "relative_intensity": null, "raman_active": true, "kinetic_energy": "Ba 92%"}, {"frequency_cm-1": 72, "symmetry": "Bu (⊥ b)", "relative_intensity": 6, "raman_active": false, "kinetic_energy": "Ba 72%, Se 22%"}, {"frequency_cm-1": 74, "symmetry": "Bu (⊥ b)", "relative_intensity": 9, "raman_active": false, "kinetic_energy": "Ba 72%, Pd 25%"}, {"frequency_cm-1": 74, "symmetry": "Au (∥ b)", "relative_intensity": 9, "raman_active": false, "kinetic_energy": "Ba 71%, Pd 21%"}, {"frequency_cm-1": 75, "symmetry": "Bg", "relative_intensity": null, "raman_active": true, "kinetic_energy": "Ba 74%, Se 26%"}, {"frequency_cm-1": 76, "symmetry": "Bu (⊥ b)", "relative_intensity": 10, "raman_active": false, "kinetic_energy": "Ba 70%, Pd 17%"}, {"frequency_cm-1": 76, "symmetry": "Bg", "relative_intensity": null, "raman_active": true, "kinetic_energy": "Ba 77%, Se 23%"}, {"frequency_cm-1": 76, "symmetry": "Bg", "relative_intensity": null, "raman_active": true, "kinetic_energy": "Ba 88%"}, {"frequency_cm-1": 76, "symmetry": "Ag", "relative_intensity": null, "raman_active": true, "kinetic_energy": "Ba 91%"}, {"frequency_cm-1": 95, "symmetry": "Ag", "relative_intensity": null, "raman_active": true, "kinetic_energy": "Ba 80%, Se 20%"}, {"frequency_cm-1": 99, "symmetry": "Au (∥ b)", "relative_intensity": 12, "raman_active": false, "kinetic_energy": "Ba 91%"}, {"frequency_cm-1": 99, "symmetry": "Ag", "relative_intensity": null, "raman_active": true, "kinetic_energy": "Ba 87%"}, {"frequency_cm-1": 100, "symmetry": "Au (∥ b)", "relative_intensity": 0, "raman_active": false, "kinetic_energy": "Ba 80%, Se 20%"}, {"frequency_cm-1": 107, "symmetry": "Bu (⊥ b)", "relative_intensity": 65, "raman_active": false, "kinetic_energy": "Se 82%, Ba 18%", "motion": "stretches Ba–Se"}, {"frequency_cm-1": 109, "symmetry": "Au (∥ b)", "relative_intensity": 48, "raman_active": false, "kinetic_energy": "Se 85%", "motion": "stretches Ba–Se"}, {"frequency_cm-1": 109, "symmetry": "Bg", "relative_intensity": null, "raman_active": true, "kinetic_energy": "Se 87%", "motion": "stretches Ba–Se"}, {"frequency_cm-1": 111, "symmetry": "Bu (⊥ b)", "relative_intensity": 36, "raman_active": false, "kinetic_energy": "Se 83%, Ba 17%", "motion": "stretches Ba–Se"}, {"frequency_cm-1": 112, "symmetry": "Bu (⊥ b)", "relative_intensity": 100, "raman_active": false, "kinetic_energy": "Se 77%, Ba 22%", "motion": "stretches Ba–Se"}, {"frequency_cm-1": 113, "symmetry": "Bg", "relative_intensity": null, "raman_active": true, "kinetic_energy": "Se 85%, Ba 15%", "motion": "stretches Ba–Se"}, {"frequency_cm-1": 117, "symmetry": "Au (∥ b)", "relative_intensity": 99, "raman_active": false, "kinetic_energy": "Se 63%, Ba 37%", "motion": "stretches Ba–Se"}, {"frequency_cm-1": 119, "symmetry": "Bu (⊥ b)", "relative_intensity": 80, "raman_active": false, "kinetic_energy": "Se 66%, Ba 34%", "motion": "stretches Ba–Se"}, {"frequency_cm-1": 120, "symmetry": "Ag", "relative_intensity": null, "raman_active": true, "kinetic_energy": "Se 60%, Ba 40%", "motion": "stretches Ba–Se"}, {"frequency_cm-1": 122, "symmetry": "Bu (⊥ b)", "relative_intensity": 25, "raman_active": false, "kinetic_energy": "Se 82%, Ba 17%", "motion": "stretches Ba–Se"}, {"frequency_cm-1": 124, "symmetry": "Au (∥ b)", "relative_intensity": 0, "raman_active": false, "kinetic_energy": "Se 78%, Ba 22%", "motion": "stretches Ba–Se"}, {"frequency_cm-1": 124, "symmetry": "Bg", "relative_intensity": null, "raman_active": true, "kinetic_energy": "Se 68%, Ba 32%", "motion": "stretches Ba–Se"}, {"frequency_cm-1": 126, "symmetry": "Ag", "relative_intensity": null, "raman_active": true, "kinetic_energy": "Ba 54%, Se 46%", "motion": "stretches Ba–Se"}, {"frequency_cm-1": 127, "symmetry": "Ag", "relative_intensity": null, "raman_active": true, "kinetic_energy": "Ba 56%, Se 44%", "motion": "stretches Ba–Se"}, {"frequency_cm-1": 127, "symmetry": "Bg", "relative_intensity": null, "raman_active": true, "kinetic_energy": "Se 90%", "motion": "stretches Ba–Se"}, {"frequency_cm-1": 133, "symmetry": "Bu (⊥ b)", "relative_intensity": 6, "raman_active": false, "kinetic_energy": "Se 98%", "motion": "stretches Ba–Se"}]}, "structure": {"cell": {"a": 8.066, "b": 13.97, "c": 8.066, "beta": 109.47}, "sites": [["Ba", "4i", 0.2478, 0, 0.7514], ["Ba", "8j", 0.2482, 0.1654, 0.2485], ["Pd", "2a", 0, 0, 0], ["Se", "2d", 0, 0.5, 0.5], ["Se", "4g", 0, 0.3335, 0], ["Se", "4h", 0, 0.1678, 0.5]], "relaxed_in": "r²SCAN+rVV10", "starting_structure": "a calculated one from the Alexandria database"}, "ground_state": {"method": "r²SCAN+rVV10", "program": "dft", "energy_above_hull_meV_per_atom": 41, "magnetic_order": "none"}, "notes_on_the_results": {"notes": ["The second strongest line, at 117 cm⁻¹, is 99% as strong as the strongest, so a small error could make them change places.", "The Born charges, as means over directions and each element's atoms, are 2.48 for Ba, −1.48 for Pd and −2.67 for Se."]}, "run_times": {"this_property": ["r²SCAN+rVV10 finite-difference Γ-point phonons with their ground state (12 atoms, 32 k-points): 3.9 min on 16 vCPUs (Intel Xeon).", "r²SCAN DFPT permittivity and Born charges with their ground state (12 atoms, 32 k-points, further k-points of its own for the field's response): 56 s on 16 vCPUs (AMD EPYC).", "Together these used 77 vCPU-minutes."]}}